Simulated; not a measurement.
{"formula": "KBaMnCl5", "space_group": "C2/c", "property": "electric field gradients and quadrupole couplings", "method": {"name": "r²SCAN+U+rVV10 (U = 1.7 eV on Mn)", "program": "dft", "known_error": "In our tests on 74 crystals, none a known magnet or with a U, 83 quadrupole couplings lay typically 10% from the measured ones, but small ones can be far off, and in four salts with nearly degenerate d orbitals Fe's Mössbauer splittings were mostly 1.6 to 3 times too large."}, "notes": ["The gradients are for atoms at rest. Vzz is the tensor's principal value of largest size. A coupling is the size of eQVzz/h, for the isotope's tabulated quadrupole moment Q (Stone, IAEA, INDC(NDS)-0833, 2021). A site's number counts its element's sites in the structure's order.", "The gradients are those of the magnetic state, whose order, uneven filling of the orbitals or slight distortion can give a site a gradient or an asymmetry that the structure's symmetry forbids. Where it makes a site's atoms differ, the largest is given. An NQR line leaves out the hyperfine field of that order, which would split it.", "The remaining notes are on the crystal's structure and ground state.", "In our tests on five chlorides and bromides, the gap in r²SCAN with a U was up to 1.5 eV too narrow.", "r²SCAN+U+rVV10 can choose the wrong magnetic order, or give one to a crystal that really has none."], "caution": "The crystal's structure or ground state is in some doubt; see the notes after the results.", "values": {"sites": {"K": {"Vzz_1e21_V_per_m2": 2.16, "asymmetry": 0.39, "isotope": "39K", "quadrupole_coupling_size_MHz": 3.15, "highest_NQR_line_MHz": 1.61}, "Ba": {"Vzz_1e21_V_per_m2": -9.78, "asymmetry": 0.66, "isotope": "137Ba", "quadrupole_coupling_size_MHz": 55.8, "highest_NQR_line_MHz": 29.9}, "Mn": {"Vzz_1e21_V_per_m2": 1.25, "asymmetry": 0.64, "isotope": "55Mn", "quadrupole_coupling_size_MHz": 10.0, "highest_NQR_line_MHz": 2.81}, "Cl1": {"Vzz_1e21_V_per_m2": -1.57, "asymmetry": 0.35, "Vzz_axis": "at 85° to its shortest bond (to Ba)", "isotope": "35Cl", "quadrupole_coupling_size_MHz": 3.1, "highest_NQR_line_MHz": 1.58}, "Cl2": {"Vzz_1e21_V_per_m2": 6.92, "asymmetry": 0.15, "Vzz_axis": "towards a neighbouring Mn", "isotope": "35Cl", "quadrupole_coupling_size_MHz": 13.7, "highest_NQR_line_MHz": 6.86}, "Cl3": {"Vzz_1e21_V_per_m2": 6.62, "asymmetry": 0.11, "Vzz_axis": "towards a neighbouring Mn", "isotope": "35Cl", "quadrupole_coupling_size_MHz": 13.1, "highest_NQR_line_MHz": 6.55}}}, "structure": {"cell": {"a": 9.026, "b": 12.556, "c": 10.041, "beta": 108.9}, "sites": [["K", "4e", 0, 0.3641, 0.25], ["Ba", "4a", 0, 0, 0], ["Mn", "4e", 0, 0.6827, 0.25], ["Cl", "4e", 0, 0.123, 0.25], ["Cl", "8f", 0.1493, 0.2021, 0.6566], ["Cl", "8f", 0.1513, 0.43, 0.9353]], "relaxed_in": "r²SCAN+U+rVV10 (U = 1.7 eV on Mn)", "starting_structure": "a calculated one from the Alexandria database"}, "ground_state": {"method": "r²SCAN+U+rVV10", "program": "dft", "energy_above_hull_meV_per_atom": 131, "magnetic_order": "ferromagnetic", "kind_of_order_is_decided_in_this_method": false}, "notes_on_the_results": {"notes": ["By Löwdin's projections, Cl1's p orbital along the axis of Vzz holds 1.89 electrons, and the two across it 1.85 each on average; Cl2's p orbital along the axis of Vzz holds 1.82 electrons, and the two across it 1.91 each on average; Cl3's p orbital along the axis of Vzz holds 1.81 electrons, and the two across it 1.92 each on average. These counts move charge from anions to cations, so they compare only between sites with like neighbours, and to about 0.03 electron. In our tests an imbalance of under 0.2 electron followed the gradient poorly.", "The remaining notes are on the crystal's structure and ground state.", "The magnetic order is undecided, since the lowest states are too close to rank with confidence.", "The gap depends on the order: in r²SCAN+U+rVV10 and on the same k-points, another state, with opposed spins and no net moment, has a gap that is 0.22 eV wider."]}, "run_times": {"this_property": ["r²SCAN+U+rVV10 single point with electric field gradients (16 atoms, 84 k-points, spin-polarised): 72 s on 16 vCPUs (Intel Xeon).", "r²SCAN+U+rVV10 single point (16 atoms, 84 k-points, spin-polarised): 90 s on 16 vCPUs (Intel Xeon).", "Together these used 43 vCPU-minutes."]}}